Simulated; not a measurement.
{"formula": "Sc3CoP2", "space_group": "Pnma", "property": "relaxed structure and formation energy", "method": {"name": "r²SCAN", "program": "dft", "known_error": "On compounds other than oxides and halides in our tests, it missed measured formation enthalpies by 0.06 eV per atom and volumes by 1.6% on average. Its competing phases and elements may have used any of our builds. Put on one zero, their energies agreed within 0.13 meV per atom in nine of ten, but about one magnetic run in fifty ended in another state."}, "notes": ["A learned potential took the relaxation's first steps, and DFT finished it. No distortion of lower symmetry was looked for, except any that an order of spins or orbitals brings, so the crystal may be unstable against one.", "The hull is built from a list of measured and predicted phases of these elements, in the same method. Most of those were relaxed by a learned potential and then loosely by DFT, which in a few left the potential's cell as it was.", "In our tests the cohesive energies of 22 transition metals missed by 0.4 eV per atom on average, and a compound carries its elements' errors in proportion.", "The states at the Fermi level are averaged over about 0.1 eV.", "A label such as Sc1 counts that element's sites, in the structure's order.", "The formation energy is relative to hcp Sc (ferromagnetic in r²SCAN, unlike the real metal; the moments lower that metal by about 40 meV per Sc atom), ferromagnetic fcc Co (lower in r²SCAN than its usual form) and black P (measured enthalpies usually start from red P or else from white P, which lies higher).", "Our list of phases has no other structure of this formula, so none was compared.", "r²SCAN puts the magnetic metals Cr, Fe and Co too low in energy beside many of their compounds, so one that has been made can seem unstable, most of all where that element is among its competing phases. In our tests, the formation energies of CoSb, Co₂P, Zr₂Co, HfCo₂, FeGe, FeSi and Cr₃Si lay about 0.1 to 0.2 eV per atom above measured ones, but those of Pt's alloys with Cr or Fe (CrPt₃, FePt, FePt₃ and Fe₃Pt) lay about as far below."], "structure": {"cell": {"a": 10.141, "b": 3.797, "c": 10.433}, "sites": [["Sc", "4c", 0.0582, 0.25, 0.1232], ["Sc", "4c", 0.2114, 0.25, 0.8044], ["Sc", "4c", 0.3828, 0.25, 0.0582], ["Co", "4c", 0.1336, 0.25, 0.3577], ["P", "4c", 0.3084, 0.25, 0.4941], ["P", "4c", 0.4772, 0.25, 0.8123]], "relaxed_in": "r²SCAN", "before_relaxation": {"source": "a calculated one from the Alexandria database", "space_group": "Pnma", "cell": {"a": 10.162, "b": 3.81, "c": 10.43}, "sites": [["Sc", "4c", 0.0561, 0.25, 0.1235], ["Sc", "4c", 0.2104, 0.25, 0.806], ["Sc", "4c", 0.3819, 0.25, 0.06], ["Co", "4c", 0.1336, 0.25, 0.36], ["P", "4c", 0.309, 0.25, 0.4967], ["P", "4c", 0.4775, 0.25, 0.8126]]}}, "values": {"formation_energy_eV_per_atom": -1.227, "energy_above_hull_meV_per_atom": 0, "cohesive_energy_eV_per_atom": 5.16, "band_gap_eV": 0.0, "states_at_fermi_level_per_eV_per_atom": 0.39, "unenhanced_sommerfeld_coefficient_mJ_per_K2_per_mol_of_atoms": 0.91, "density_g_per_cm3": 4.23, "volume_Å3_per_atom": 16.74, "magnetic_order": "none", "dimensions_of_bonding": 3, "is_polar": false, "nearest_neighbours_Å": {"Co–P": 2.26, "Sc–Co": 2.53}, "neighbours": {"Sc1": "1 Co at 2.56 Å, 5 P (2 at 2.69, 2 at 2.76 and 1 at 2.81 Å) and 11 Sc at 3.36 to 3.80 Å", "Sc2": "2 Co at 2.53 Å, 5 P (4 at 2.67 to 2.75 and 1 at 3.38 Å) and 8 Sc at 3.17 to 3.67 Å", "Sc3": "3 Co (1 at 2.69 and 2 at 2.83 Å), 5 P (2 at 2.73, 1 at 2.74 and 2 at 2.80 Å) and 6 Sc at 3.17 to 3.36 Å", "Co": "3 P (2 at 2.26 and 1 at 2.27 Å) and 6 Sc at 2.53 to 2.83 Å", "P1": "1 Co at 2.27 Å and 8 Sc (7 at 2.69 to 2.81 and 1 at 3.38 Å)", "P2": "2 Co at 2.26 Å (115° apart) and 7 Sc at 2.67 to 2.76 Å"}, "shortest_distances_of_other_pairs_Å": {"Co–Co": 3.8}, "lowest_mixture_of_other_formulas": [{"formula": "ScP", "space_group": "Fm-3m", "share_of_atoms": 0.667, "formation_energy_eV_per_atom": -1.693, "structure_is_from": "the Materials Project"}, {"formula": "ScCo", "space_group": "Pm-3m", "share_of_atoms": 0.333, "formation_energy_eV_per_atom": -0.295, "structure_is_from": "the Materials Project"}], "energy_above_that_mixture_meV_per_atom": 0}, "notes_on_the_results": {"notes": ["Through its 5 P, Sc1 shares edges with 11 Sc and 1 Co, and corners with 11 Sc (Sc–P–Sc 129 to 154°) and 5 Co. Through its 5 P, Sc2 shares a face with 1 Sc, edges with 7 Sc and 2 Co, and corners with 16 Sc (Sc–P–Sc 87 to 152°) and 3 Co. Through its 5 P, Sc3 shares a face with 1 Sc, edges with 8 Sc and 3 Co, and corners with 13 Sc (Sc–P–Sc 122 to 154°) and 2 Co. Through its 3 P, Co shares edges with 6 Sc, and corners with 10 Sc and 2 Co (Co–P–Co 115°).", "The relaxed crystal is itself among the listed phases, one from Alexandria.", "No lower state came from starting with parallel or opposed spins."]}, "run_times": {"relaxation_and_ground_state": ["The learned potential PET-OMat, first guess at the structure, which DFT may not use (24 atoms): 9 s on 4 vCPUs (AMD EPYC).", "r²SCAN single point, 5 runs: from 40 s (24 atoms, 24 k-points, spin-polarised) to 4.6 min (24 atoms, 224 k-points) on 4 vCPUs, summing to 12 min.", "r²SCAN relaxation (24 atoms, 96 k-points, 5 steps): 1.8 min on 4 vCPUs (Intel Xeon Platinum 8488C).", "r²SCAN single point, 6 runs (24 atoms, 108 k-points, spin-polarised, light settings): 18 to 35 s each on 16 vCPUs, summing to 2.6 min.", "r²SCAN single point with band energies (24 atoms, 108 k-points, bands at 132 k-points): 23 s on 16 vCPUs (AMD EPYC).", "Together these used 1.8 vCPU-hours."]}}